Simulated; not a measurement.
{"formula": "AuZnGe", "space_group": "F-43m", "property": "optical response and colour of a metal", "method": {"name": "r²SCAN", "program": "dft", "known_error": "In our tests on 21 metals, its reflectance near 633 nm missed the measured one by 4 percentage points in the median, but by 19 to 28 in copper, TiN and AuAl₂, and in an earlier test by 38 in VN."}, "notes": ["The spectrum is that of independent particles, without local fields or spin–orbit coupling. The free electrons' damping isn't calculated, but taken as 0.1 eV. The transitions between bands are smeared by 0.1 eV, and their lifetimes, which would smooth peaks and dips, are left out.", "A reflectance is a flat surface's at normal incidence, and the colour is that of its mirror reflection in daylight. They and ε are means over polarisations. The film is free-standing and has that mean ε, and the sunlight is AM1.5G. The sphere is far smaller than the wavelength, and a value for a range is a mean over photon energy. The dip is the lowest clear local minimum from 390 to 750 nm, and its place is only rough.", "r²SCAN puts the filled d bands of Au too high, so any transitions from them begin too low, in a true metal by some tenths of an eV.", "The lowest plasmon is taken as the first energy at which ε₁ rises through zero with an ε₂ under 2, or under 5 if that zero is sharp. The strongest peak of energy loss can lie far higher. Over 8 eV ε₁ often grazes zero, so the plasmon can be many eV wide, and another zero could have counted. Its energy hasn't been tested against measurement."], "structure": {"cell": {"a": 6.076}, "sites": [["Au", "4a", 0, 0, 0], ["Zn", "4c", 0.25, 0.25, 0.25], ["Ge", "4d", 0.75, 0.75, 0.75]], "relaxed_in": "r²SCAN", "starting_structure": "a calculated one from the Alexandria database"}, "values": {"unscreened_plasma_energy_of_free_electrons_eV": 7.09, "lowest_plasmon_eV": 12.61, "interband_onset_eV": null, "reflectance_percent": {"450 nm": 61, "550 nm": 47, "633 nm": 49, "650 nm": 51}, "permittivity_at_633_nm": {"ε1": -0.78, "ε2": 14}, "dip_in_reflectance": {"wavelength_nm": 570, "reflectance_percent": 46}, "interband_ε2": {"0.5 eV": 41, "0.75 eV": 20, "1 eV": 13, "1.25 eV": 13, "1.5 eV": 15, "2 eV": 14, "3 eV": 24, "5 eV": 4.3}, "plasmonic_quality_−ε1/ε2_at_633_nm": 0.05, "colour_CIELAB": {"L*": 75, "a*": 5, "b*": -12, "C*": 13}, "sunlight_absorbed_by_an_opaque_piece_percent": 34, "daylight_through_a_10_nm_film_percent": 26, "absorption_of_a_small_sphere_in_water_um2_per_um3": {"400 to 700 nm": 12, "700 to 1350 nm": 6.3}, "mean_interband_ε2_from_800_to_2500_nm": 18}, "ground_state": {"method": "r²SCAN", "program": "dft", "energy_above_hull_meV_per_atom": 97, "magnetic_order": "none"}, "notes_on_the_results": {"notes": ["The mean ε₁ first rises through zero at 2.00 eV, but with an ε₂ of 14 that is too damped to count as a plasmon. The lowest zero that is sharp, or has little loss, is the plasmon at 12.61 eV.", "Up to 8 eV, the mean ε₂ of the transitions between bands has local peaks of 27 at 2.7 eV and 5.4 at 5.7 eV. It is already over 1 at 0.3 eV, the lowest energy that is looked at, so no onset is given. A clear window, in which it stays under 1 just above the plasmon, is looked for only where the plasmon lies under 5 eV.", "Between 0.5 and 5 eV, a small sphere of it in water absorbs with its most prominent peak at 1.96 eV, where its cross-section for each volume is 14 μm² per μm³ and ε is −0.75 + 14i. By 5 eV that cross-section has risen further, to 116. The sphere's plasmon needs ε₁ near −3.5 and a small ε₂."]}, "run_times": {"this_property": ["r²SCAN single point with independent-particle optics (3 atoms, 1,024 k-points, 41 bands, k·p interpolation between the k-points): 17 s on 4 vCPUs (AMD EPYC)."]}}